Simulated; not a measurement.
{"formula": "Co2Al5", "space_group": "P6_3/mmc", "property": "relaxed structure and ground state", "method": {"name": "revPBE", "program": "dft", "in_general": "The crystal is relaxed with density functional theory in a plane-wave PAW code, using revPBE, a GGA functional, with spin. DFT starts from a learned potential's guess (PET-MAD or PET-OMat) where that lies near the starting structure, and from the starting structure too where the guess goes far. A few collinear magnetic orders are tried wherever a moment survives, and the relaxation keeps the starting symmetry unless such an order lowers it. All this is at 0 K, for perfectly ordered crystals, without zero-point energy, spin–orbit coupling, a Hubbard U or long-range dispersion forces."}, "values": {"volume_Å3_per_atom": 14.05, "density_g_per_cm3": 4.27, "formation_energy_eV_per_atom": -0.438, "band_gap_eV": 0.0, "magnetic_order": "none"}, "structure": {"cell": {"a": 7.716, "c": 7.629}, "sites": [["Co", "2c", "1/3", "2/3", 0.25], ["Co", "6h", 0.8724, 0.7448, 0.25], ["Al", "2a", 0, 0, 0], ["Al", "6h", 0.5321, 0.0642, 0.25], ["Al", "12k", 0.1944, 0.3888, 0.0599]], "relaxed_in": "revPBE", "starting_structure": "a measured one from the Crystallography Open Database", "before_relaxation": {"space_group": "P6_3/mmc", "cell": {"a": 7.656, "c": 7.539}, "sites": [["Co", "2c", "1/3", "2/3", 0.25], ["Co", "6h", 0.872, 0.744, 0.25], ["Al", "2a", 0, 0, 0], ["Al", "6h", 0.533, 0.066, 0.25], ["Al", "12k", 0.196, 0.392, 0.061]]}}, "measured": ["Measured at an unlisted temperature: a = 7.656 Å and c = 7.539 Å (Bradley and Cheng, Zeitschrift für Kristallographie, 1938; COD 1010445). Cells that old were often given in kX units, and so may be 0.2% too short. The relaxed volume is 2.8% larger. In the measured cell, the relaxed fractional coordinates put every atom within 0.03 Å of its measured place."], "notes_on_the_results": {"notes": ["Relaxed Co₂Al₅: space group P6_3/mmc, 28 atoms in the primitive cell, 14.05 Å³ per atom, 4.27 g/cm³", "Neighbours: Co1 has 9 Al (6 at 2.36 and 3 at 2.66 Å). Co2 has 10 Al at 2.42 to 2.71 Å and 2 Co at 2.95 Å [icosahedron]. Al1 has 6 Co at 2.56 Å and 6 Al at 2.64 Å [icosahedron]. Al2 has 3 Co (2 at 2.42 and 1 at 2.66 Å) and 10 Al (4 at 2.77, 4 at 2.99 and 2 at 3.11 Å). Al3 has 4 Co (1 at 2.36, 1 at 2.53 and 2 at 2.71 Å) and 8 Al at 2.64 to 2.99 Å.", "Formation energy: −0.438 eV per atom, from ferromagnetic hcp Co (space group P6_3/mmc) and fcc Al (space group Fm-3m).", "Magnetism: no moments. No lower state came from starting with parallel or opposed spins.", "Band gap (revPBE): none, so it is a metal. The density of states at the Fermi level, averaged over about 0.1 eV, is 0.13 per eV per atom."]}, "run_times": {"this_calculation": ["The learned potential PET-OMat, first guess at the structure, which DFT may not use (28 atoms): 12 s on 4 vCPUs (AMD EPYC).", "revPBE single point, 6 runs (28 atoms): from 9 s (3×3×3 k-mesh, spin-polarised) to 50 s (5×5×5 k-mesh, spin-polarised, light settings) on 4 vCPUs, summing to 2.3 min.", "revPBE single point, 5 runs: from 8 s (28 atoms, 7×7×7 k-mesh) to 70 s (56 atoms, 90 k-points, spin-polarised, light settings) on 16 vCPUs (AMD EPYC), summing to 2.5 min.", "revPBE relaxation (28 atoms, 5×5×5 k-mesh, 6 steps): 10 s on 16 vCPUs (AMD EPYC).", "revPBE single point with band energies (28 atoms, 5×5×5 k-mesh, bands at 80 k-points): 9 s on 16 vCPUs (AMD EPYC).", "Together these used 54 vCPU-minutes."]}}